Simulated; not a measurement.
{"material": "amorphous In₅₁Sn₄₉ oxide", "family": "amorphous oxide semiconductors", "design": {"base": "Sn", "second": "In", "second_percent": 51, "third": null, "third_percent": 0, "fourth": null, "fourth_percent": 0}, "nominal_atomic_percent": {"In": 18.58, "O": 63.57, "Sn": 17.85}, "method": "One cell of this glass, which learned potentials quenched from the melt and DFT then relaxed. One cell's values scatter about the glass's. Springs kept the hot anions from pairing. So fast a quench leaves more disorder than a real glass has, and the composition may really crystallise or unmix. VASP then calculated the cells in r²SCAN+rVV10 at one k-point, without spin. A cell counts as relaxed if no force is over 0.15 eV/Å. A learned potential proposes how the ions follow a strain or a field, and directions in which it slides are pinned. That can leave one cell's modulus a fifth too high. The moduli are Voigt's averages, an upper bound. Neighbours are counted within 1.32 times the cation's usual distance to its three nearest anions, and their means are over the cations. The mean bond length averages each kind of bond's median. The formation energy is from the elements' crystals and molecules, whose runs had their own cutoff and k-meshes, with no correction. The electrons' responses are plain r²SCAN's. ε∞ is from our DFT code, by perturbation theory on a 3×3×3 mesh, with the cells as VASP had relaxed them. The ions' part of κ is VASP's, with Born charges from a finite field at one k-point. The spectrum is VASP's, of independent electrons on a 3×3×3 mesh, with the empty bands raised by HSE06's shift. Tauc's line is fitted where α is 30,000 to 200,000 per cm, and no gap is given where it ends well below the cells' lowest transitions. The index is at 633 nm, from our DFT code's ε∞, with that spectrum's dispersion.", "check_against_measurements": {"summary": "Against measurements on dense films and bulk glasses of oxides and oxynitrides, this method's mean error, and its root-mean-square error in a change, were: density 1% low and 5% (45 cases); Young's modulus 18% low and 21% (29 cases); index 1% high and 3% (34 cases); dielectric constant κ 3% low and 37% (76 cases); Tauc gap 13% low and 23% (31 cases, and 1 with no value). Over amorphous materials of all sorts, they were 1% high and 2% for 50 bond lengths, and 1% high and 13% for 53 coordination numbers. No formation energy or thermal conductivity was compared. Those cases had ε∞ from VASP's finite field at one k-point, so the index and κ with our DFT code's ε∞ haven't been compared with measurements.", "properties": {"density": {"bar": "met", "least_change_taken_as_resolved": "12%"}, "Young's modulus": {"bar": "missed, with an error in a change of 21% (23% among films), against a bar of 11% and 64% for predicting no change", "least_change_taken_as_resolved": "26%"}, "refractive index": {"bar": "missed, with an error in a change of 4.1% among films, against a bar of 3.5% and 19% for predicting no change", "least_change_taken_as_resolved": "7%"}, "dielectric constant κ": {"bar": "missed, with an error in a change of 37% (45% among films), against a bar of 15% and 90% for predicting no change", "least_change_taken_as_resolved": "57%"}, "mean bond length": {"bar": "missed, with an error in a change of 2.7% among films, against a bar of 2% and 22% for predicting no change", "least_change_taken_as_resolved": "4%"}, "mean coordination number": {"bar": "missed, with an error in a change of 13% (15% among films), against a bar of 10% and 69% for predicting no change", "least_change_taken_as_resolved": "17%"}}}, "atoms_in_the_cell": {"In": 18, "O": 63, "Sn": 18}, "density_g_per_cm3": 6.751, "youngs_modulus_gpa": 118.809, "mean_coordination": 5.694, "mean_bond_length_angstrom": 2.106, "formation_energy_ev_per_atom": -1.757, "static_dielectric_constant": 14.456, "refractive_index": 2.194, "bulk_modulus_gpa": 119.908, "shear_modulus_gpa": 44.502, "electronic_dielectric_constant": 4.483, "hse06_gap_between_levels_at_gamma_ev": 1.913, "failures": [], "structure_from_the_learned_potential": {"cubic_cell_side_angstrom": 10.873, "positions_angstrom": {"In": [[7.967, 1.823, 0.599], [0.834, 5.364, 6.279], [3.445, 5.261, 4.502], [0.758, 1.55, 0.668], [4.126, 6.617, 0.93], [8.509, 5.238, 10.031], [3.809, 6.368, 8.305], [9.153, 7.434, 7.042], [1.545, 9.344, 1.318], [6.766, 2.925, 4.157], [5.612, 3.464, 10.276], [7.235, 9.572, 5.199], [1.189, 9.079, 8.024], [3.857, 9.839, 10.031], [1.142, 8.365, 4.817], [4.251, 9.286, 6.949], [6.468, 7.99, 9.165], [6.992, 0.603, 8.183]], "O": [[0.661, 3.523, 3.116], [2.136, 6.087, 0.307], [5.572, 9.884, 8.7], [8.243, 10.872, 1.682], [2.71, 0.273, 0.599], [7.024, 4.452, 6.659], [5.579, 5.092, 0.715], [2.632, 1.029, 5.708], [5.497, 10.616, 5.97], [4.548, 7.624, 9.996], [1.707, 5.699, 8.475], [8.423, 1.838, 7.036], [1.828, 3.369, 0.289], [10.743, 3.835, 7.562], [3.427, 5.148, 2.457], [3.067, 8.096, 2.066], [5.539, 2.069, 8.511], [8.229, 9.942, 7.069], [3.643, 10.549, 3.217], [4.615, 4.604, 8.941], [5.682, 1.816, 0.57], [7.965, 6.643, 8.615], [10.761, 10.506, 0.601], [7.623, 7.553, 5.592], [5.174, 2.551, 5.584], [6.051, 9.497, 3.536], [6.009, 4.922, 4.033], [8.529, 8.663, 2.834], [0.2, 1.816, 5.865], [8.19, 6.253, 0.904], [7.695, 3.393, 10.007], [7.572, 3.536, 2.183], [1.629, 6.36, 4.604], [4.726, 7.039, 4.667], [3.054, 9.107, 5.145], [0.707, 1.868, 9.359], [8.393, 0.427, 9.783], [2.674, 2.951, 7.984], [8.835, 3.157, 4.568], [10.392, 7.924, 0.496], [2.137, 3.819, 5.361], [2.829, 10.61, 8.215], [10.227, 8.346, 8.933], [0.303, 7.67, 6.635], [5.513, 7.42, 7.338], [0.552, 0.768, 2.893], [9.843, 2.617, 1.188], [9.615, 5.572, 6.067], [5.857, 7.409, 2.04], [1.858, 8.677, 10.137], [7.643, 8.744, 10.752], [10.714, 5.467, 1.87], [10.52, 9.863, 4.989], [8.437, 0.316, 4.494], [5.775, 1.328, 3.29], [0.121, 10.782, 7.651], [4.356, 5.169, 6.428], [2.836, 7.97, 7.586], [5.166, 10.04, 0.891], [10.565, 5.188, 10.001], [3.236, 2.154, 3.182], [8.63, 5.752, 3.357], [0.261, 8.593, 2.855]], "Sn": [[9.784, 10.4, 3.107], [1.667, 4.712, 1.753], [6.816, 5.548, 2.243], [0.71, 6.927, 10.048], [9.395, 9.626, 10.324], [1.607, 1.296, 7.527], [8.941, 3.747, 6.543], [1.095, 3.832, 9.213], [4.357, 0.915, 1.769], [4.249, 8.622, 3.569], [4.368, 0.911, 4.708], [1.503, 2.122, 4.305], [9.545, 3.916, 2.774], [4.604, 3.357, 7.315], [6.865, 9.258, 1.699], [9.637, 0.386, 6.206], [9.636, 7.121, 2.183], [6.189, 6.134, 5.819]]}}, "structure_relaxed_by_dft": {"cubic_cell_side_angstrom": 10.863, "positions_angstrom": {"In": [[7.964, 1.822, 0.597], [0.839, 5.366, 6.275], [3.446, 5.25, 4.498], [0.757, 1.551, 0.672], [4.126, 6.611, 0.921], [8.496, 5.233, 10.021], [3.814, 6.36, 8.298], [9.148, 7.44, 7.023], [1.549, 9.346, 1.318], [6.773, 2.9, 4.153], [5.604, 3.457, 10.265], [7.23, 9.558, 5.188], [1.196, 9.066, 8.009], [3.855, 9.822, 10.02], [1.139, 8.349, 4.802], [4.254, 9.281, 6.939], [6.475, 7.996, 9.148], [6.982, 0.604, 8.172]], "O": [[0.66, 3.528, 3.127], [2.133, 6.084, 0.308], [5.57, 9.884, 8.692], [8.221, 0.018, 1.697], [2.701, 0.287, 0.593], [7.018, 4.446, 6.672], [5.579, 5.086, 0.709], [2.625, 1.022, 5.709], [5.499, 10.611, 5.96], [4.558, 7.629, 9.986], [1.711, 5.693, 8.464], [8.403, 1.829, 7.029], [1.823, 3.372, 0.295], [10.733, 3.816, 7.562], [3.44, 5.14, 2.453], [3.059, 8.087, 2.057], [5.534, 2.067, 8.502], [8.225, 9.908, 7.07], [3.624, 10.537, 3.209], [4.601, 4.598, 8.939], [5.673, 1.819, 0.578], [7.972, 6.648, 8.608], [10.74, 10.498, 0.609], [7.625, 7.539, 5.566], [5.167, 2.545, 5.578], [6.039, 9.495, 3.533], [6.013, 4.905, 4.036], [8.518, 8.664, 2.828], [0.194, 1.807, 5.866], [8.184, 6.243, 0.909], [7.689, 3.381, 10.0], [7.567, 3.536, 2.182], [1.619, 6.341, 4.564], [4.728, 7.028, 4.654], [3.051, 9.09, 5.146], [0.7, 1.862, 9.358], [8.387, 0.426, 9.767], [2.674, 2.941, 7.986], [8.843, 3.161, 4.569], [10.369, 7.909, 0.483], [2.138, 3.814, 5.37], [2.829, 10.606, 8.212], [10.218, 8.334, 8.906], [0.317, 7.65, 6.621], [5.524, 7.416, 7.323], [0.543, 0.77, 2.9], [9.836, 2.612, 1.197], [9.608, 5.567, 6.073], [5.854, 7.409, 2.034], [1.856, 8.674, 10.131], [7.64, 8.745, 10.744], [10.707, 5.468, 1.867], [10.498, 9.843, 4.988], [8.422, 0.332, 4.494], [5.763, 1.322, 3.282], [0.114, 10.764, 7.655], [4.355, 5.165, 6.422], [2.846, 7.963, 7.584], [5.152, 10.04, 0.892], [10.554, 5.176, 9.991], [3.219, 2.161, 3.169], [8.629, 5.758, 3.363], [0.257, 8.588, 2.844]], "Sn": [[9.767, 10.396, 3.104], [1.672, 4.713, 1.762], [6.805, 5.545, 2.245], [0.708, 6.919, 10.037], [9.395, 9.615, 10.295], [1.6, 1.29, 7.532], [8.934, 3.74, 6.55], [1.095, 3.83, 9.206], [4.341, 0.924, 1.768], [4.243, 8.61, 3.562], [4.361, 0.906, 4.703], [1.497, 2.123, 4.311], [9.537, 3.924, 2.77], [4.59, 3.351, 7.308], [6.854, 9.264, 1.693], [9.624, 0.38, 6.209], [9.625, 7.119, 2.179], [6.191, 6.122, 5.81]]}}, "run_times": ["melt and quench on the learned potential PET-MAD-S 1.6, 3 runs (96 to 99 atoms): 2,203 to 3,297 s each on 16 vCPUs (AMD EPYC, Intel Xeon).", "melt and quench on the learned potential PET-MAD-S 1.6, 2 runs (96 atoms): 10,281 to 11,883 s each on 4 vCPUs (AMD EPYC).", "r²SCAN response to a field in our DFT code, 4 runs (96 to 99 atoms): 30 to 33 s each on one H100."]}